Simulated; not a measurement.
{"fragment": "SiH3SiH", "formula": "Si2H4", "face": "tetragonal WSi₂(112)", "about": "Part of a network of reactions for the thermal atomic layer deposition of WSi2 on itself. The slab was cut from the crystal at rev-vdW-DF2's lattice (a = 3.226, c = 7.858 Å), and is 8.4 Å thick, with its lowest 57% of atoms held and Si outermost. In rev-vdW-DF2 it had the lowest surface energy of 19 endings of 9 low-index faces that aren't polar, each in its smallest cell, at chemical potentials midway between those of the film's equilibria with its two neighbouring solids. In rev-vdW-DF2's tests of this slab with Cl, CO and an adatom, a finer k-mesh than the energies' moved an energy of adsorption by up to 0.005 eV (0.3%), a wider cell (where the site was the same) by 0.04 eV (2.4%), and more held layers by 0.09 eV (5.5%), where the percentages are of those energies' mean size. Its outer atoms shift off their symmetric places, in patterns that lie within 0.02 eV a cell of one another. The film is taken to be this form of the crystal, though it may grow in another, or be amorphous.", "method": "Plane-wave PAW DFT. rev-vdW-DF2 made the structures and vibrations, from starts that learned potentials proposed, and r²SCAN+rVV10, optB88-vdW and RPBE are single points on those structures. optB88-vdW is close kin to rev-vdW-DF2, so their agreement shows little, and RPBE has no dispersion, so it binds large fragments too weakly. A star marks what is adsorbed. Each fragment is alone in its cell on a clean face, where a film that grows is crowded and rough. Energies are electronic, with no zero-point energy unless they say so. The slab is W24Si60, with its lowest 48 atoms held, in a cell of 1.24 nm² by 25 Å, with a dipole correction. Its k-mesh is 2×2 shifted for structures and 3×3 for energies, which are extrapolated from a Gaussian smearing of 0.2 eV. Each energy had a search for lower electronic states. rev-vdW-DF2's also tested for a magnet, and the other methods have spin only where it found one. Free molecules and solids were relaxed in rev-vdW-DF2 too, in cells and meshes of their own, and each method has one cutoff for them and the slab. Atoms count as bonded within 1.22 times the sum of their covalent radii plus 0.1 Å, and hollows of different stacking aren't told apart. Wavenumbers are with the slab held still, so by the reduced mass the stretch of a bond to one of its atoms is too low, by up to about half where that atom is much the lighter.", "search": "The learned potential PET-MAD relaxed 40 starts, which were made by docking it at random sites. It then tried 16 changes to the lowest. Another learned potential relaxed 96 more starts. DFT relaxed 5 of the proposed structures.", "known_errors": ["Against 9 binding energies of H, O and small molecules on Ru, Rh and Ir, derived from measurements, the mean absolute error was 0.33 eV (29% of the mean size) in rev-vdW-DF2, 0.49 (43%) in r²SCAN+rVV10, 0.33 (29%) in optB88-vdW and 0.29 (25%) in RPBE. In rev-vdW-DF2, all of them were too strong. RPBE's error is mostly that of NH₃ and two alkanes, which it binds too weakly or not at all. In rev-vdW-DF2, 7 differences between them of over 0.2 eV (0.61 on average) were 25% off, and 100% had the right sign. So rev-vdW-DF2 missed our pass mark (0.2 eV and 25%, with differences under 50% off and 85% right in sign). Trends between faces are barely tested. No measured case had a halogen, a precursor or a large ligand, or was on Mo or a compound.", "A random 75 early fragments were searched again, about three times as hard and from another seed. In rev-vdW-DF2 that found a state over 0.1 eV lower (3% of a mean formation energy) in 6 of them, by at most 0.8 eV. The larger ones among them had had about 50 to 65 starts on PET-MAD, where later ones have 112."], "first_starts_that_became_something_else_on_PET-MAD": {"SiH3Si* + H*": 1, "SiH2SiH* + H*": 1}, "formation_energy_eV": {"reaction": "2 SiH4(g) → SiH3SiH* + 2 H2(g)", "rev-vdW-DF2": -0.84, "r²SCAN+rVV10": -0.91, "optB88-vdW": -0.76, "RPBE": -0.22, "range": "0.69 eV, 101% of their mean size (0.15 eV without RPBE)", "signs": "agree"}, "in_rev-vdW-DF2": {"bonded": "Si to 1 Si and 1 W", "bonds_to_the_slab_Å": {"Si1–Si(s)": [2.28], "Si1–W(s)": [2.63]}, "own_bonds_Å": {"Si1–H2": 1.5, "Si1–Si3": 2.34, "Si3–H4": 1.49, "Si3–H5": 1.5, "Si3–H6": 1.5}, "bader_charge_e": 0.17, "bader_charges_e": {"Si1": 0.76, "H2": -0.64, "Si3": 1.99, "H4": -0.64, "H5": -0.65, "H6": -0.65}, "work_function_eV": {"clean": 4.63, "with_it": 4.61}, "d_band_centre_of_the_bonded_atoms_when_clean_eV": -0.31, "largest_move_of_a_slab_atom_Å": 0.21, "wavenumbers_cm-1": "36 67 96 113 193 291 441 472 490 521 694 838 900 914 2083 2130 2143 2152", "poses_and_their_eV_above_it_on_the_structures_mesh": [["Si to 1 Si and 1 W", 0.0], ["Si to 2 Si", 0.24]], "structure_Å": "Si1 0.00 0.00 1.40; H2 -1.04 0.88 2.04; Si3 1.54 -0.84 2.96; H4 0.84 -1.19 4.23; H5 2.17 -2.06 2.38; H6 2.61 0.15 3.27; W(s) 0.52 0.30 -1.16; Si(s) -0.93 -1.61 0.09"}, "run_times": ["a search for a fragment's poses with the learned potential PET-MAD (90 atoms): 206 s on 16 vCPUs (AMD EPYC).", "relaxations with a learned potential, and not DFT (90 atoms): 15 s on one shared H100.", "rev-vdW-DF2 relaxation of a slab, 6 runs (84 to 90 atoms): 26 to 316 s each on 16 vCPUs (AMD EPYC).", "rev-vdW-DF2 single point on a slab, with a search for lower electronic states, 3 runs (84 to 90 atoms): 16 to 294 s each on 16 vCPUs (AMD EPYC).", "r²SCAN+rVV10 single point on a slab, with a search for lower electronic states, 2 runs (84 to 90 atoms): 82 to 172 s each on 16 vCPUs (AMD EPYC).", "optB88-vdW single point on a slab, with a search for lower electronic states, 2 runs (84 to 90 atoms): 29 to 58 s each on 16 vCPUs (AMD EPYC).", "RPBE single point on a slab, with a search for lower electronic states, 2 runs (84 to 90 atoms): 19 to 43 s each on 16 vCPUs (AMD EPYC).", "rev-vdW-DF2 force constants of an adsorbate by finite differences in the DFT code (90 atoms): 555 s on 16 vCPUs (AMD EPYC)."]}